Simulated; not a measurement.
{"formula": "NiS", "space_group": "P6_3/m", "property": "magnetic ground state among collinear orders", "method": {"name": "r²SCAN", "program": "dft", "known_error": "On metals of V to Ni other than oxides and halides in our tests, it told rightly whether a magnet has a net moment or is an antiferromagnet in 82 of 96, made strong magnets' net moments 14% too large on average, and gave moments to 13 of 22 that have no magnetic order. Its competing phases and elements may have used any of our builds. Put on one zero, their energies agreed within 0.13 meV per atom in nine of ten, but about one magnetic run in fifty ended in another state."}, "values": {"magnetic_order": "none", "kind_of_order_is_decided_in_this_method": true, "net_moment_μB_per_formula_unit": 0.0}, "structure": {"cell": {"a": 8.347, "c": 3.616}, "sites": [["Ni", "6h", 0.0465, 0.423, 0.25], ["S", "6h", 0.1126, 0.7084, 0.25]], "relaxed_in": "r²SCAN", "starting_structure": "a calculated one from the Alexandria database"}, "ground_state": {"method": "r²SCAN", "program": "dft", "energy_above_hull_meV_per_atom": 54}, "notes_on_the_results": {"notes": ["The crystal lies 54 meV per atom above another structure of this formula, a measured one (COD 9009240) in space group P6_3/mmc.", "No lower state came from starting with parallel or opposed spins."]}}